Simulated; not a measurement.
{"formula": "BaNb8O14", "space_group": "Pbam", "property": "relaxed structure and formation energy", "method": {"name": "r²SCAN", "program": "dft", "known_error": "On oxides and halides in our tests, it missed measured formation enthalpies by 0.07 eV per atom and volumes by 1% on average. Its competing phases and elements may have used one too. Put on one zero, their energies agreed within 0.13 meV per atom in nine of ten, but about one magnetic run in fifty ended in another state."}, "notes": ["A learned potential took the relaxation's first steps, and DFT finished it. No distortion of lower symmetry was looked for, except any that an order of spins or orbitals brings, so the crystal may be unstable against one.", "The hull is built from a list of measured and predicted phases of these elements, in the same method. Most of those were relaxed by a learned potential and then loosely by DFT, which in a few left the potential's cell as it was.", "In our tests the cohesive energies of 22 transition metals missed by 0.4 eV per atom on average, and a compound carries its elements' errors in proportion.", "A label such as Nb1 counts that element's sites, in the structure's order.", "The formation energy is relative to bcc Ba, bcc Nb and O₂ molecules."], "caution": "Some of these results are doubtful; see the notes after them.", "values": {"formation_energy_eV_per_atom": -2.779, "energy_above_hull_meV_per_atom": 0, "cohesive_energy_eV_per_atom": 6.83, "band_gap_eV": 0.33, "gap_is_direct": true, "least_direct_gap_eV": 0.33, "density_g_per_cm3": 6.39, "volume_Å3_per_atom": 12.49, "magnetic_order": "none", "dimensions_of_bonding": 3, "is_polar": false, "nearest_neighbours_Å": {"Nb–O": 1.93, "Ba–O": 2.78}, "neighbours": {"Ba": "12 O at 2.78 to 2.98 Å [BaO₁₂ cuboctahedron]", "Nb1 and Nb3": "5 O at 2.03 to 2.18 Å and 4 Nb at 2.75 to 2.84 Å [NbO₅ square pyramid]", "Nb2": "6 O at 1.93 to 2.05 Å [NbO₆ octahedron, angles 85 to 96°]", "O1": "2 Nb at 2.01 Å (180° apart) and 2 Ba at 2.98 Å", "O2": "4 Nb at 2.13 Å", "O3, O5 and O6": "3 Nb at 2.02 to 2.18 Å and 1 Ba at 2.78 to 2.93 Å", "O4": "3 Nb (1 at 1.93 and 2 at 2.16 Å)"}, "shortest_distances_of_other_pairs_Å": {"Ba–Nb": 3.59}, "lowest_mixture_of_other_formulas": [{"formula": "BaNb5O8", "space_group": "P4/m", "share_of_atoms": 0.394, "formation_energy_eV_per_atom": -2.719, "structure_is_from": "the Materials Project"}, {"formula": "Ba2Nb15O32", "space_group": "R-3", "share_of_atoms": 0.376, "formation_energy_eV_per_atom": -2.891, "structure_is_from": "the Materials Project"}, {"formula": "Nb2O3", "space_group": "R-3", "share_of_atoms": 0.23, "formation_energy_eV_per_atom": -2.586, "structure_is_by_analogy": true}], "energy_above_that_mixture_meV_per_atom": -26}, "structure": {"cell": {"a": 9.379, "b": 10.283, "c": 5.956}, "sites": [["Ba", "2a", 0, 0, 0], ["Nb", "4g", 0.119, 0.3351, 0], ["Nb", "4h", 0.1185, 0.8368, 0.5], ["Nb", "8i", 0.1238, 0.5763, 0.2311], ["O", "2b", 0, 0, 0.5], ["O", "2d", 0, 0.5, 0.5], ["O", "4g", 0.2431, 0.1554, 0], ["O", "4h", 0.2305, 0.6789, 0.5], ["O", "8i", 0.0063, 0.7534, 0.2477], ["O", "8i", 0.2435, 0.9127, 0.2508]], "relaxed_in": "r²SCAN", "before_relaxation": {"source": "a calculated one from the Materials Project", "space_group": "Pbam", "cell": {"a": 9.509, "b": 10.407, "c": 6.025}, "sites": [["Ba", "2a", 0, 0, 0], ["Nb", "4g", 0.1195, 0.3356, 0], ["Nb", "4h", 0.1175, 0.8359, 0.5], ["Nb", "8i", 0.1237, 0.5764, 0.2315], ["O", "2b", 0, 0, 0.5], ["O", "2d", 0, 0.5, 0.5], ["O", "4g", 0.2437, 0.1558, 0], ["O", "4h", 0.2318, 0.6778, 0.5], ["O", "8i", 0.0053, 0.7529, 0.247], ["O", "8i", 0.2436, 0.9128, 0.2498]]}}, "notes_on_the_results": {"notes": ["With a gap as narrow as this crystal's, r²SCAN can put the wrong valley lowest, as it does in Ge.", "Through its 12 O, Ba shares faces with 6 Nb, edges with 6 Nb, and corners with 2 Ba and 4 Nb. Through its 5 O, Nb1 shares a face with 1 Ba, an edge with 1 Ba, and corners with 10 Nb (Nb–O–Nb 83 to 177°). Through its 6 O, Nb2 shares faces with 2 Ba, edges with 2 Nb, and corners with 7 Nb (Nb–O–Nb 133 to 180°). Through its 5 O, Nb3 shares edges with 1 Ba and 2 Nb, and corners with 1 Ba and 7 Nb (Nb–O–Nb 82 to 180°).", "Another structure of this formula, one from the Materials Project in space group Cmc2_1, lies 1 meV per atom below the crystal, which counts as a tie, and its volume is about 2% larger.", "The relaxed crystal is itself among the listed phases, one from the Materials Project, and the Materials Project or the COD lists a sample in its space group.", "No lower state came from starting with parallel or opposed spins.", "The band gap is direct, at Γ. The valence bands are as high at a point near k = (0, 0, 0.1), to within 0.01 eV. Here k is in the reciprocal axes of the conventional cell.", "In r²SCAN, a gap as narrow as this crystal's is often half the real one, or less."]}, "run_times": {"relaxation_and_ground_state": ["The learned potential PET-MAD, first guess at the structure, which DFT may not use (46 atoms): 15 s on 4 vCPUs (AMD EPYC).", "r²SCAN single point, 6 runs (46 atoms): from 11 s (45 k-points, light settings) to 44 s (45 k-points, spin-polarised, light settings) on 16 vCPUs (AMD EPYC), summing to 2.5 min.", "r²SCAN relaxation (46 atoms, 45 k-points, 10 steps): 24 s on 16 vCPUs (AMD EPYC).", "r²SCAN single point with band energies, 2 runs (46 atoms, 54 k-points): 21 s (bands at 11 k-points) and 61 s (bands at 68 k-points) on 16 vCPUs (AMD EPYC).", "Together these used 70 vCPU-minutes."]}}